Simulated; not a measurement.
{"formula": "Au8AlGe2", "space_group": "Immm", "property": "electric field gradients and quadrupole couplings", "method": {"name": "r²SCAN", "program": "dft", "known_error": "These runs use's own PAW data, which differ from the ground state's."}, "notes": ["The gradients are for atoms at rest. Vzz is the tensor's principal value of largest size. A coupling is the size of eQVzz/h, for the isotope's tabulated quadrupole moment Q (Stone, IAEA, INDC(NDS)-0833, 2021). A site's number counts its element's sites in the structure's order.", "Spin–orbit coupling is left out, which can move the gradients at and beside Au. In our tests it moved some heavy elements' by next to nothing, and Bi's in Bi₂Se₃ by over half."], "caution": "Some of these results are doubtful; see the notes after them.", "values": {"sites": {"Au1": {"Vzz_1e21_V_per_m2": 11.3, "asymmetry": 0.36, "Vzz_axis": "along a", "isotope": "197Au", "quadrupole_coupling_size_MHz": 149, "highest_NQR_line_MHz": 76.0}, "Au2": {"Vzz_1e21_V_per_m2": 18.6, "asymmetry": 0.16, "Vzz_axis": "along a", "isotope": "197Au", "quadrupole_coupling_size_MHz": 246, "highest_NQR_line_MHz": 124}, "Au3": {"Vzz_1e21_V_per_m2": -7.85, "asymmetry": 0.13, "Vzz_axis": "at 79° to its shortest bond (to Ge)", "isotope": "197Au", "quadrupole_coupling_size_MHz": 104, "highest_NQR_line_MHz": 52.0}, "Al": {"Vzz_1e21_V_per_m2": -0.87, "asymmetry": 0.85, "isotope": "27Al", "quadrupole_coupling_size_MHz": 3.09, "highest_NQR_line_MHz": 0.838}, "Ge": {"Vzz_1e21_V_per_m2": -5.39, "asymmetry": 0.89, "isotope": "73Ge", "quadrupole_coupling_size_MHz": 25.6, "highest_NQR_line_MHz": 3.98}}}, "structure": {"cell": {"a": 3.596, "b": 8.495, "c": 13.059}, "sites": [["Au", "4g", 0, 0.2299, 0], ["Au", "4i", 0, 0, 0.156], ["Au", "8l", 0, 0.2035, 0.3278], ["Al", "2b", 0, 0.5, 0.5], ["Ge", "4j", 0.5, 0, 0.3902]], "relaxed_in": "r²SCAN", "starting_structure": "a calculated one from the Alexandria database"}, "ground_state": {"method": "r²SCAN", "program": "dft", "energy_above_hull_meV_per_atom": 102, "magnetic_order": "none"}, "notes_on_the_results": {"notes": ["By Löwdin's projections in the DFT code, Au1's d orbitals hold 9.64 electrons, and dxy + dx²−y² − (dxz + dyz)/2 − dz² is −0.04, with z along the axis of Vzz; Au2's d orbitals hold 9.71 electrons, and dxy + dx²−y² − (dxz + dyz)/2 − dz² is −0.03, with z along the axis of Vzz; Au3's d orbitals hold 9.68 electrons, and dxy + dx²−y² − (dxz + dyz)/2 − dz² is −0.05, with z along the axis of Vzz. These counts move charge from anions to cations, so they compare only between sites with like neighbours, and to about 0.03 electron. A positive imbalance makes Vzz more positive, but uneven p orbitals, which aren't counted, often outweigh it.", "The gradient at Au1, Au2 and Au3 is less sure than the known error says. Those of linear gold(I) were 11 to 38% too small, and those of square-planar gold(III) up to 1.9 mm/s off, most of all where the measured one is near zero.", "At Al and Ge, a coarser mesh of k-points may change the gradient by up to a quarter, or by 0.04 × 10²¹ V/m² where it is small.", "Where the asymmetry is near 1, Vzz's sign and axis say little."]}, "run_times": {"this_property": ["r²SCAN single point with electric field gradients (11 atoms, 1,080 k-points): 2.4 min on 4 vCPUs (Intel Xeon).", "r²SCAN single point with electric field gradients on a coarser k-mesh as a check (11 atoms, 432 k-points): 74 s on 4 vCPUs (Intel Xeon).", "r²SCAN single point (11 atoms, 432 k-points): 49 s on 4 vCPUs (Intel Xeon).", "Together these used 18 vCPU-minutes."]}}